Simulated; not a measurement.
{"formula": "OsBr3Cl", "space_group": "Cc", "property": "refractive index and optical absorption", "method": {"name": "r²SCAN+rVV10 by independent particles, moved to HSE06's gap, without excitons, local fields, phonons or spin–orbit coupling", "program": "dft", "known_error": "We have no test on magnets, and in our tests on 54 other crystals with direct gaps over 1.2 eV, it missed the refractive index measured below the gap by 3% on average."}, "notes": ["Spin–orbit coupling, which is left out, may change the gap and this spectrum.", "The onsets share the error of HSE06's gap. In our one test on a magnet of a 4d or 5d metal HSE06's gap was about 2 eV wider than the measured one, and in 44 magnetic insulators of 3d metals it missed by 0.7 eV on average.", "The remaining notes are on the crystal's structure and ground state.", "Without a U, the gap in r²SCAN+rVV10 of a compound with moments on an open d shell can be several times too narrow.", "The magnetic orders were compared without spin–orbit coupling, which is strong on Os, and can change which is lowest.", "r²SCAN+rVV10 can choose the wrong magnetic order, or give one to a crystal that really has none."], "caution": "Some of these results are doubtful; see the notes after them.", "structure": {"cell": {"a": 7.191, "b": 14.333, "c": 6.245, "beta": 123.47}, "sites": [["Os", "4a", 0, 0.068, 0], ["Br", "4a", 0.2345, 0.0621, 0.478], ["Br", "4a", 0.2506, 0.1815, 1.0008], ["Br", "4a", 0.2717, 0.4365, 0.0167], ["Cl", "4a", 0.2692, 0.3257, 0.495]], "relaxed_in": "r²SCAN+rVV10", "starting_structure": "a calculated one from the Alexandria database"}, "values": {"refractive_index_at_long_wavelengths": 3.06, "electronic_permittivity": 9.37, "refractive_index_at_589_nm": 2.14, "refractive_index_at_589_nm_by_polarisation": {"at 19° from c": 1.38, "nearly perpendicular to the ac plane": 2.25, "at 18° from a": 2.61}, "birefringence_at_long_wavelengths": 1.163, "birefringence_at_589_nm": 1.224, "abbe_number": null, "onset_of_direct_absorption_at_1_per_μm_eV": 1.01, "onset_above_band_gap_eV": 0.02, "onset_of_direct_absorption_at_10_per_μm_eV": 1.1, "direct_absorption_at_589_nm_per_μm": 9.8, "efficiency_of_an_ideal_solar_cell_0.5_μm_thick_by_direct_absorption_percent": 30.5}, "ground_state": {"method": "r²SCAN+rVV10", "program": "dft", "energy_above_hull_meV_per_atom": 45, "magnetic_order": "antiferromagnetic"}, "notes_on_the_results": {"notes": ["Every transition is moved up by 0.82 eV, which makes the least direct gap 1.01 eV, as in HSE06. The band gap in HSE06 is 0.98 eV, and without phonons nothing is absorbed between the two.", "The transition across r²SCAN+rVV10's least direct gap is weak: its Kane energy 2|p|²/m is 0.01 eV, as a mean over polarisations. No transition at that point up to 3.0 eV higher has a mean Kane energy of 1 eV. But absorption is strong just above that gap, so the transition across the least direct gap doesn't describe the edge.", "Some polarisation reaches 1 per μm at 1.01 eV, and at 1.09 eV all of them do, a spread of 0.08 eV. The first polarisation lies at 17° from b and the last at 39° from a, 85° apart.", "Up to 8 eV, the mean ε₂, smoothed by 0.1 eV, has 5 peaks, of which the lowest in energy and the most prominent are 17 at 1.2 eV, 3.5 at 3.5 eV, 5.1 at 6.2 eV and 3.8 at 7.5 eV.", "Light of 589 nm lies above the direct gap, so the index there is the real part of a complex one, which we haven't tested and which can change fast with the wavelength. The mean index rises by 0.3299 from 656 to 486 nm, for an Abbe number of 3.5, which doesn't count, since the crystal absorbs at or near those wavelengths.", "Sunlight (AM1.5G) offers 49.1 mA/cm² above the band gap of 0.98 eV, of which a film 500 nm thick on a mirror, with no reflection at its front, absorbs 47.6. With only the radiative loss of a perfect absorber with that gap, a film's efficiency would be 30.5%. That is as uncertain as the absorption near the edge.", "The shift exceeds the gap that it corrects, so the strength of the absorption near the edge is uncertain. Where that absorption is strong, the index is uncertain too, even at long wavelengths. In a magnet one shift for all transitions is crude, and those within an ion's own shell, which colour many such crystals, are missing. Its magnetic order, with its orbitals, has less symmetry than the given structure, and so adds to any difference between polarisations. Domains, or warmth, would average that part out. Local fields would lower the index and the absorption most for light polarised perpendicular to its chains. If p, d or f levels of Os form a band edge, spin–orbit coupling mixes them, which can brighten a weak or forbidden transition, though not one that parity forbids, and can shrink the spread between polarisations.", "The remaining notes are on the crystal's structure and ground state.", "In its magnetic order, a distortion shifts atoms by up to 0.01 Å, which is averaged out in the structure that is given.", "By the formula's charges, its Os has four 5d electrons, and in an octahedron spin–orbit coupling usually leaves such an ion with no moment (J = 0). So the real crystal may well have no moments on Os, and no order of them. In our tests K₂OsBr₆ and Ba₂YIrO₆ kept their moments even with the coupling, though both are really non-magnetic (Warzanowski et al., doi:10.1103/PhysRevB.108.125120, 2023; and Hammerath et al., arXiv:1707.06027, 2017)."]}, "run_times": {"this_property": ["HSE06 single point with band energies, 2 runs (20 atoms, 18 k-points, bands at 7 k-points, spin-polarised): 1.9 to 2.0 min each on 32 vCPUs (Intel Xeon).", "PBEsol+U single point, 2 runs (20 atoms, 6 k-points, spin-polarised): 19 to 23 s each on 4 vCPUs (Intel Xeon).", "PBEsol+U search for the lowest filling of the orbitals (20 atoms, 6 k-points, spin-polarised, light settings): 1.8 min on 4 vCPUs (Intel Xeon).", "r²SCAN+rVV10 single point with independent-particle optics (20 atoms, 80 k-points, 20-point k-mesh for the optics, 204 bands, k·p interpolation between the k-points, spin-polarised): 2.1 min on 16 vCPUs (Intel Xeon).", "r²SCAN+rVV10 single point with independent-particle optics (20 atoms, 80 k-points, 1 k-point for the optics, 46 empty bands, spin-polarised): 3.1 min on 16 vCPUs (Intel Xeon).", "Together these used 3.6 vCPU-hours."]}}